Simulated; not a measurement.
{"formula": "GdPt4In", "space_group": "F-43m", "property": "surface energy and work function", "of": {"face": "(1 1 0)", "termination": "half a plane of Pt, with GdPt2In at 1.35 Å beneath it as cut"}, "method": {"name": "r²SCAN on a slab", "program": "dft", "known_error": "In our r²SCAN tests on four faces of Fe and Ni, work functions were 0.25 to 1.0 eV too low, and Fe's mean surface energy matched measurement; other magnets' are untested."}, "notes": ["The slab was started in the crystal's magnetic order, and no other was tried at the face.", "The surface stress is rough: in our test on one face of a metal, it went from 0.8 to 1.9 N/m with the mesh and the thickness.", "The moments are sizes, for each element's outermost atoms, however deep those lie. Each is within a sphere whose radius is about 0.4 of its atom's shortest bond, so a change in that bond at the face changes the value by that alone.", "The cut leaves half of one plane on each side, and a face that ends in a whole plane can have very different values.", "The cut breaks 19.6 Pt–In (3.15 Å), 14.7 Gd–Pt (3.15 Å), 14.7 Pt–Pt (2.68 Å) and 4.9 Gd–In (3.29 Å) bonds per nm², for the two new faces together.", "The slab is bare and stoichiometric. A learned potential (PET-OMat, with Tb for Gd) chose its cut and starting positions, from which r²SCAN relaxed it, with its middle held. A reconstruction may have been missed, and no other thickness was tried.", "The values leave out spin–orbit coupling.", "The remaining notes are on the crystal's structure and ground state.", "r²SCAN can choose the wrong magnetic order in a metal."], "caution": "The crystal's structure or ground state is in some doubt; see the notes after the results.", "structure": {"cell": {"a": 7.606}, "sites": [["Gd", "4a", 0, 0, 0], ["Pt", "16e", 0.6245, 0.6245, 0.6245], ["In", "4c", 0.25, 0.25, 0.25]], "relaxed_in": "r²SCAN", "starting_structure": "a calculated one from the Materials Project", "slab": {"atoms": 24, "thickness_A": 10.8, "surface_cell": {"a": 5.38, "b": 7.61, "gamma": 90.0}}}, "values": {"surface_energy_J_per_m2": 1.42, "work_function_eV": 4.24, "tensile_surface_stress_averaged_over_directions_N_per_m": 2.2, "outer_atoms_move_out_from_slab_middle_A": {"Pt": -0.32}, "moment_within_spheres_of_topmost_atoms_μB": {"Gd": 7.02}, "their_moment_within_spheres_in_the_crystal_μB": {"Gd": 7.04}}, "ground_state": {"method": "r²SCAN", "program": "dft", "energy_above_hull_meV_per_atom": 9, "magnetic_order": "ferromagnetic", "kind_of_order_is_decided_in_this_method": false}, "notes_on_the_results": {"notes": ["Another cut of this face gives 1.41 J/m², as the mean of its two sides.", "Another cut of this face gives 1.39 J/m², as the mean of its two sides.", "The remaining notes are on the crystal's structure and ground state.", "The magnetic order is undecided, since the lowest states are too close to rank with confidence."]}, "run_times": {"this_property": ["The learned potential PET-OMat, first guess at the structure, which DFT may not use (6 atoms): 11 s on 4 vCPUs (AMD EPYC).", "The learned potential PET-OMat, screening and relaxations of candidate slabs, 3 runs (at most 96 atoms): from 75 s (1 face) to 5.5 min (7 faces) on 16 vCPUs (AMD EPYC), summing to 8.3 min.", "r²SCAN relaxation in a fixed cell, 3 runs (spin-polarised, cell with vacuum): from 22 s (18 atoms, 49 k-points, 5 steps) to 4.2 min (48 atoms, 21 k-points, 5 steps) on 16 vCPUs (AMD EPYC), summing to 6.0 min.", "r²SCAN relaxation in a fixed cell, 3 runs (spin-polarised, cell with vacuum): from 7 s (24 atoms, 35 k-points, 5 steps) to 10 s (36 atoms, 28 k-points, 5 steps) on one H100 GPU, summing to 25 s.", "r²SCAN single point, 2 runs (spin-polarised): 1.8 min (18 atoms, 121 k-points, cell with vacuum) and 2.7 min (6 atoms, 1,815 k-points) on 4 vCPUs (Intel Xeon 6975P-C).", "r²SCAN single point, 6 runs (spin-polarised): from 1.8 min (36 atoms, 64 k-points, cell with vacuum) to 6.2 min (48 atoms, 44 k-points, cell with vacuum) on 16 vCPUs, summing to 21 min.", "r²SCAN single point, 3 runs (spin-polarised): from 7 s (6 atoms, 2,200 k-points) to 8 s (12 atoms, 1,152 k-points) on one H100 GPU, summing to 23 s.", "Together these used 9.6 vCPU-hours and 48 s of an H100.", "These runs were for 6 cuts of its faces together."]}}